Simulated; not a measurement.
{"formula": "Mg4In5Bi2", "space_group": "P-1", "property": "plasma frequency and Fermi velocity", "method": {"name": "r²SCAN", "program": "The DFT code and BoltzTraP2 26.3.1", "known_error": "In our tests on 28 metals, its plasma frequencies missed the measured ones by 13% in the median and were mostly too high, most of all in the magnets Fe and FeSn, at 1.7 and 2.6 times the measured."}, "notes": ["BoltzTraP2 interpolated the bands from 8930 irreducible k-points. The sums over the Fermi surface are at 300 K, without spin–orbit coupling. The plasma frequency is Drude's, unscreened. All electrons are taken to have one mean free path λ, which isn't calculated. Correlations that make electrons heavier are left out."], "caution": "The crystal's structure or ground state is in some doubt; see the notes after the results.", "structure": {"cell": {"a": 5.939, "b": 6.13, "c": 8.333, "alpha": 102.9, "beta": 83.6, "gamma": 104.85}, "sites": [["Mg", "2i", 0.0384, 0.8265, 0.6283], ["Mg", "2i", 0.4934, 0.9149, 0.1663], ["In", "1a", 0, 0, 0], ["In", "2i", 0.4503, 0.2361, 0.5073], ["In", "2i", 0.4591, 0.4003, 0.1678], ["Bi", "2i", 0.0054, 0.6361, 0.2589]], "relaxed_in": "r²SCAN", "starting_structure": "a calculated one from the Alexandria database"}, "values": {"plasma_frequency_eV": 4.86, "rms_fermi_velocity_1e5_m_per_s": 7.81, "resistivity_times_mean_free_path_1e-16_ohm_m2": 17.4, "lowest_plasma_frequency_eV": 4.15, "highest_plasma_frequency_eV": 5.69, "resistivity_times_mean_free_path_along_best_axis_1e-16_ohm_m2": 13.3, "resistivity_times_mean_free_path_along_worst_axis_1e-16_ohm_m2": 22.8}, "ground_state": {"method": "r²SCAN", "program": "dft", "energy_above_hull_meV_per_atom": 120, "magnetic_order": "none"}, "notes_on_the_results": {"notes": ["The plasma frequency is 5.69 eV at 12° from a, 4.61 at 14° from the normal to the ac plane and 4.15 at 4° from the normal to the ab plane, with a root mean square of 4.86. On their own k-mesh, these sums have 0.38 states per eV and atom at the Fermi level.", "The resistivity times λ is 13.3 × 10⁻¹⁶ Ω m² at 13° from a, 18.7 at 13° from the normal to the ac plane and 22.8 at 10° from c, with a harmonic mean of 17.4.", "The remaining notes are on the crystal's structure and ground state.", "The crystal's relaxation moved far from the starting structure."]}, "run_times": {"this_property": ["r²SCAN single point with band energies, 13 runs (11 atoms, 168 k-points): from 16 s (bands at 146 k-points) to 1.7 min (bands at 2,232 k-points) on 16 vCPUs (AMD EPYC), summing to 9.4 min.", "BoltzTraP2, band interpolation and Boltzmann transport, 4 runs (11 atoms): from 6 s (7 bands, 146 irreducible k-points) to 49 s (8 bands, 3,148 irreducible k-points) on 4 vCPUs (Intel Xeon), summing to 74 s.", "BoltzTraP2, band interpolation and Boltzmann transport (11 atoms, 8 bands, 8,930 irreducible k-points): 2.9 min on 32 vCPUs (Intel Xeon).", "Together these used 4.1 vCPU-hours."]}}